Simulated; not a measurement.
{"formula": "LaMnRuSi2", "space_group": "I-4m2", "property": "plasma frequency and Fermi velocity", "method": {"name": "r²SCAN", "program": "The DFT code and BoltzTraP2 26.3.1", "known_error": "In our tests on 28 metals, its plasma frequencies missed the measured ones by 13% in the median and were mostly too high, most of all in the magnets Fe and FeSn, at 1.7 and 2.6 times the measured."}, "notes": ["BoltzTraP2 interpolated the bands from 210 irreducible k-points. The sums over the Fermi surface are at 300 K, without spin–orbit coupling. The plasma frequency is Drude's, unscreened. All electrons are taken to have one mean free path λ, which isn't calculated. Correlations that make electrons heavier are left out.", "These are the figures of the magnetic order that is given, and can change much with that order.", "The remaining notes are on the crystal's structure and ground state.", "r²SCAN can give a metal moments that are too large, or that the real one lacks, and can choose the wrong order."], "values": {"plasma_frequency_eV": 3.41, "rms_fermi_velocity_1e5_m_per_s": 5.28, "resistivity_times_mean_free_path_1e-16_ohm_m2": 22.8, "lowest_plasma_frequency_eV": 3.14, "highest_plasma_frequency_eV": 3.89, "resistivity_times_mean_free_path_along_best_axis_1e-16_ohm_m2": 18.2, "resistivity_times_mean_free_path_along_worst_axis_1e-16_ohm_m2": 26.2, "spin_polarisation_of_current_percent": 44}, "structure": {"cell": {"a": 4.096, "c": 10.58}, "sites": [["La", "2a", 0, 0, 0], ["Mn", "2c", 0, 0.5, 0.25], ["Ru", "2d", 0, 0.5, 0.75], ["Si", "4e", 0, 0, 0.3732]], "relaxed_in": "r²SCAN", "starting_structure": "a calculated one from the Open Quantum Materials Database"}, "ground_state": {"method": "r²SCAN", "program": "dft", "energy_above_hull_meV_per_atom": 14, "magnetic_order": "ferromagnetic"}, "notes_on_the_results": {"notes": ["The plasma frequency is 3.14 eV in the ab plane and 3.89 along c, with a root mean square of 3.41.", "The resistivity times λ is 26.2 × 10⁻¹⁶ Ω m² in the ab plane and 18.2 along c, with a harmonic mean of 22.8.", "The mean plasma frequency is 2.89 eV for the majority spin and 1.80 eV for the minority spin, which add in squares. In these sums the two spins have 0.19 and 0.09 states per eV and atom, with root-mean-square velocities of 5.46 and 4.89 × 10⁵ m/s. With one relaxation time, the current's spin polarisation is 44%, in favour of the majority spin."]}, "run_times": {"this_property": ["r²SCAN single point with band energies (5 atoms, 1,152 k-points, bands at 89 k-points, spin-polarised): 31 s on 4 vCPUs (AMD EPYC).", "r²SCAN single point with band energies, 2 runs (5 atoms, 1,152 k-points, spin-polarised): 17 s (bands at 320 k-points) and 21 s (bands at 210 k-points) on 16 vCPUs (AMD EPYC).", "BoltzTraP2, band interpolation and Boltzmann transport, 2 runs (5 atoms, 7 bands): 5 s (89 irreducible k-points) and 6 s (210 irreducible k-points) on 4 vCPUs (AMD EPYC).", "Together these used 13 vCPU-minutes."]}}